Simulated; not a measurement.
{"formula": "Ni2GaO2(BO3)", "space_group": "Pbam", "property": "effective masses", "method": {"name": "r²SCAN+U without spin–orbit coupling or phonons, as the bare bands' conductivity masses, averaged over each edge's carriers at 300 K", "program": "The DFT code and BoltzTraP2 26.3.1"}, "notes": ["A carrier's mass is the harmonic mean over directions.", "The distance to the next band is the least at one k-point, among the states within 0.1 eV of the edge.", "The moments are held in their order, which a real crystal may have lost at 300 K. Another order, even of nearly the same energy, can halve or double a heavy mass.", "Values are capped at 50 mₑ. A heavier mass is only rough, and the interpolation's noise can make it far too light.", "These masses can depend strongly on the U, and with the same U two codes differed by a quarter in one of our tests. Real carriers in such a crystal may hop as small polarons, which are left out.", "Coordinates of k are in the reciprocal axes of the conventional cell.", "The remaining notes are on the crystal's structure and ground state.", "In our tests on oxides of divalent Mn or Ni, the gap in r²SCAN with a U was mostly too narrow, by up to 1.8 eV.", "r²SCAN+U can choose the wrong magnetic order, or give one to a crystal that really has none."], "caution": "Some of these results are doubtful; see the notes after them.", "values": {"electron_mass_mₑ": 5.5, "electron_masses_by_direction_mₑ": {"along c": 2.1, "along b": 21, "along a": 38}, "electron_density_of_states_mass_mₑ": 8.2, "effective_density_of_conduction_states_at_300_K_per_cm3": 5.9e+20, "conduction_bottom_at": "near k = (0.5, 0, 0.17)", "distance_to_the_next_conduction_band_of_its_spin_eV": 0.02, "hole_mass_mₑ": 3.0, "hole_masses_by_direction_mₑ": {"along b": 1.3, "along c": 5.2, "along a": "over 50"}, "hole_density_of_states_mass_mₑ": 4.4, "effective_density_of_valence_states_at_300_K_per_cm3": 2.3e+20, "valence_top_at": "zone-boundary point k = (0.5, 0.5, 0.5)", "distance_to_the_next_valence_band_of_its_spin_eV": 0.16}, "structure": {"cell": {"a": 9.255, "b": 12.168, "c": 2.964}, "sites": [["Ni", "2a", 0, 0, 0], ["Ni", "2d", 0, 0.5, 0.5], ["Ni", "4g", 0.0012, 0.2816, 0], ["Ga", "4h", 0.2385, 0.8841, 0.5], ["B", "4h", 0.2288, 0.1389, 0.5], ["O", "4g", 0.11, 0.8567, 0], ["O", "4g", 0.1205, 0.4215, 0], ["O", "4h", 0.1231, 0.6403, 0.5], ["O", "4h", 0.1523, 0.0411, 0.5], ["O", "4h", 0.1543, 0.2376, 0.5]], "relaxed_in": "r²SCAN+U (U = 2.4 eV on Ni)", "starting_structure": "a measured one from the Crystallography Open Database"}, "ground_state": {"method": "r²SCAN+U", "program": "dft", "energy_above_hull_meV_per_atom": 0, "magnetic_order": "antiferromagnetic"}, "notes_on_the_results": {"notes": ["Holes, whose edge lies at the zone-boundary point k = (0.5, 0.5, 0.5): 1.28 mₑ along b, 5.22 along c and 62 along a, with a harmonic mean of 3.04. Their density-of-states mass, with all bands and valleys, is 4.43 mₑ. At the edge's own wavevector, the next band of its spin lies 0.29 eV lower. Among the states within 0.1 eV of the edge, that vertical distance falls to about 0.16 eV.", "HSE06 puts the conduction bottom at Γ, so the electrons' masses may differ from these."], "on_the_method": {"known_error": "We have no test on magnets or on bands as narrow as its electrons' and holes', whose masses depend strongly on the functional and the U, and whose real carriers often hop as small polarons."}}, "run_times": {"this_property": ["r²SCAN+U single point with band energies, 9 runs (36 atoms, 108 k-points, spin-polarised): from 23 s (bands at 1 k-point) to 1.9 min (bands at 281 k-points) on 16 vCPUs (AMD EPYC), summing to 10 min.", "BoltzTraP2, band interpolation and Boltzmann transport (36 atoms, 20 bands, 601 irreducible k-points): 35 s on 4 vCPUs (AMD EPYC).", "Together these used 2.8 vCPU-hours."]}}